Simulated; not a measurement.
{"material": "amorphous Y₀.₈Sr₀.₂O₁.₄ on Si", "family": "amorphous insulators on silicon, germanium and other cubic channels", "design": {"channel": "Si", "host": "Y", "guest": "Sr", "share": 0.2, "nitrogen": 0}, "what": "one periodic stack of amorphous Y₀.₈Sr₀.₂O₁.₄ and Si(001), with two interfaces", "formula": "Sr9Y36O79Si88", "method": "A stack is periodic, with two abrupt interfaces on Si(001), and has no native oxide, interlayer, hydrogen or fixed charge. The insulator has just enough extra anions to take the electrons of the faces' cut bonds. The insulator was melted and quenched between the faces by the learned potential PET-MAD, with every mass set to 25 u, under restraints that keep the channel whole, its back bonds free of anions, the anions apart and the film unpolarised. Then r²SCAN relaxed it for up to about eight steps at one k-point, with the channel's inner planes held, and lined up the two sides by the potentials at their atoms. The insulator's edges are medians over 6 cells of the glass alone, which PET-MAD quenched and r²SCAN relaxed. They are from PBE0 with 1/ε∞ of exact exchange, in one snapshot of PET-MAD's zero-point and 300 K vibrations. The channel's edges are HSE06's at r²SCAN's lattice, with the valence edge raised as spin–orbit coupling raises r²SCAN's. The code is our DFT code, but for the channel's lattice and spin–orbit shift and the glass's ε∞, which are VASP's.", "check_against_measurements": {"summary": "This method failed its check, against internal photoemission from one group on 12 channels and photoemission from seven groups on silicon. Between channels, a change in the insulator's conduction edge over the channel's valence edge was 0.68 eV off (root mean square), where 0.5 was allowed and predicting no change gives 0.70. A change of insulator was 0.69 eV off for electrons, against 0.64, and 0.87 for holes, against 0.92. Without silica, both were about twice as far off as predicting no change. Against internal photoemission, the conduction edges of insulators other than silica lay 0.5 eV too low on silicon, on average, and 0.5 eV too high on germanium. Barriers for holes were 0.7 eV too high on average, and Al₂O₃'s and HfO₂'s on silicon 0.9 to 2.3 eV too high. Nine of the alloy channels weren't compared, SiGe among them. The channel's gap, which the barrier for electrons subtracts, is unchecked, as are the density, the permittivity and the bonds.", "properties": {}}, "caveats": ["The potential feels no long-range field, and it sets where the ions near the interface end up, and so the interface's dipole. Melting eight pairs again in r²SCAN moved their mean barriers by up to 0.7 eV, and the standard errors leave that out.", "A stack has a gap if r²SCAN gives it over 0.3 eV at its one k-point. The others are averaged in, and the mean is unsound if they are the majority.", "By our own rule, a cell is partly crystallised if its cations' strongest Bragg peak is over half a perfect crystal's. Glassy ones have 0.15 to 0.4 of it, and some lie between.", "The hybrid's gaps of these glasses can miss those of real films by about 2 eV either way. Silica's is 9.9 eV against a measured 8.9 (Afanas'ev and Stesmans, 2000)."], "against_photoemission": "This very pair wasn't compared. In the check's Y₂O₃ on Si, the insulator's conduction edge over the channel's valence edge is 0.13 eV below the median of 2 series of measurements (whose values span 0.4 eV), and the barrier for holes is 0.14 eV below the median of 2 series of measurements (whose values span 0.8 eV). This design may miss by another amount.", "this_stack": {"electron_barrier_ev": 1.21, "hole_barrier_ev": 2.976, "r2scan_gap_at_one_k_point_ev": 1.243}, "mean_of_all_stacks": {"electron_barrier_ev": 1.334, "hole_barrier_ev": 2.851, "percent_with_a_gap": 100.0}, "partly_crystallised": false, "strongest_bragg_peak_of_the_cations": 0.288, "mean_atom_of_the_channel_faces": {"bonds_to_insulator_anions": 2.0, "bonds_to_insulator_cations": 0.0, "bonds_along_the_face": 0.0, "share_with_under_four_bonds": 0.0}, "largest_force_left_ev_angstrom": 0.393, "quench_ps": 13.8, "structure_from_learned_potential": {"lattice_angstrom": [[10.88, 0.0, 0.0], [0.0, 10.88, 0.0], [0.0, 0.0, 31.811]], "sites_fractional": [["Si", 0.958, 0.99, 0.4286], ["Si", 0.2665, 0.2674, 0.4248], ["Si", 0.9915, 0.4803, 0.4312], ["Si", 0.2617, 0.7964, 0.4378], ["Si", 0.4941, 0.9796, 0.4274], ["Si", 0.7571, 0.3001, 0.4311], ["Si", 0.4704, 0.4917, 0.4223], ["Si", 0.761, 0.7664, 0.4288], ["Si", 0.122, 0.3742, 0.3839], ["Si", 0.3817, 0.1242, 0.3858], ["Si", 0.1211, 0.89, 0.3895], ["Si", 0.3555, 0.6411, 0.389], ["Si", 0.623, 0.3909, 0.3824], ["Si", 0.8569, 0.1377, 0.3879], ["Si", 0.6224, 0.8667, 0.3831], ["Si", 0.8804, 0.626, 0.389], ["Si", 0.9956, 0.2467, 0.3429], ["Si", 0.2504, 0.0031, 0.3433], ["Si", 0.0047, 0.7524, 0.345], ["Si", 0.2466, 0.5045, 0.343], ["Si", 0.504, 0.251, 0.3422], ["Si", 0.7458, 0.0018, 0.3428], ["Si", 0.4932, 0.7453, 0.3425], ["Si", 0.7564, 0.5085, 0.3419], ["Si", 0.125, 0.125, 0.2993], ["Si", 0.375, 0.375, 0.2993], ["Si", 0.125, 0.625, 0.2993], ["Si", 0.375, 0.875, 0.2993], ["Si", 0.625, 0.125, 0.2993], ["Si", 0.875, 0.375, 0.2993], ["Si", 0.625, 0.625, 0.2993], ["Si", 0.875, 0.875, 0.2993], ["Si", 0.0, 0.0, 0.2565], ["Si", 0.25, 0.25, 0.2565], ["Si", 0.0, 0.5, 0.2565], ["Si", 0.25, 0.75, 0.2565], ["Si", 0.5, 0.0, 0.2565], ["Si", 0.75, 0.25, 0.2565], ["Si", 0.5, 0.5, 0.2565], ["Si", 0.75, 0.75, 0.2565], ["Si", 0.125, 0.375, 0.2138], ["Si", 0.375, 0.125, 0.2138], ["Si", 0.125, 0.875, 0.2138], ["Si", 0.375, 0.625, 0.2138], ["Si", 0.625, 0.375, 0.2138], ["Si", 0.875, 0.125, 0.2138], ["Si", 0.625, 0.875, 0.2138], ["Si", 0.875, 0.625, 0.2138], ["Si", 0.0, 0.25, 0.171], ["Si", 0.25, 0.0, 0.171], ["Si", 0.0, 0.75, 0.171], ["Si", 0.25, 0.5, 0.171], ["Si", 0.5, 0.25, 0.171], ["Si", 0.75, 0.0, 0.171], ["Si", 0.5, 0.75, 0.171], ["Si", 0.75, 0.5, 0.171], ["Si", 0.125, 0.125, 0.1283], ["Si", 0.375, 0.375, 0.1283], ["Si", 0.125, 0.625, 0.1283], ["Si", 0.375, 0.875, 0.1283], ["Si", 0.625, 0.125, 0.1283], ["Si", 0.875, 0.375, 0.1283], ["Si", 0.625, 0.625, 0.1283], ["Si", 0.875, 0.875, 0.1283], ["Si", 0.9974, 0.0022, 0.0868], ["Si", 0.2551, 0.249, 0.086], ["Si", 0.0014, 0.4985, 0.0839], ["Si", 0.2534, 0.7483, 0.0853], ["Si", 0.4997, 0.9989, 0.0832], ["Si", 0.749, 0.2513, 0.0842], ["Si", 0.5023, 0.499, 0.085], ["Si", 0.7495, 0.7468, 0.0845], ["Si", 0.136, 0.3757, 0.0432], ["Si", 0.3774, 0.1292, 0.0398], ["Si", 0.1274, 0.8791, 0.0459], ["Si", 0.3793, 0.6246, 0.0418], ["Si", 0.6279, 0.378, 0.0399], ["Si", 0.8734, 0.124, 0.0424], ["Si", 0.6193, 0.8656, 0.0405], ["Si", 0.8728, 0.6192, 0.0398], ["Si", 0.024, 0.2338, 0.0044], ["Si", 0.2241, 0.0244, 0.0012], ["Si", 0.986, 0.7702, 0.0051], ["Si", 0.2757, 0.4846, 0.9981], ["Si", 0.4859, 0.2737, 0.9961], ["Si", 0.766, 0.9732, 0.0021], ["Si", 0.5135, 0.7249, 0.9938], ["Si", 0.7299, 0.519, 0.9932], ["O", 0.8832, 0.3775, 0.4463], ["Y", 0.2962, 0.6705, 0.6598], ["O", 0.38, 0.661, 0.7266], ["Y", 0.1149, 0.9569, 0.5209], ["O", 0.7619, 0.4647, 0.9469], ["O", 0.9856, 0.723, 0.7941], ["Y", 0.0925, 0.3308, 0.5142], ["Y", 0.5761, 0.4234, 0.9098], ["O", 0.9004, 0.0984, 0.9027], ["Y", 0.9621, 0.1658, 0.613], ["Y", 0.4263, 0.8607, 0.7362], ["O", 0.5395, 0.2311, 0.95], ["Y", 0.7424, 0.9628, 0.6875], ["Y", 0.7695, 0.3371, 0.685], ["O", 0.2292, 0.5546, 0.9555], ["O", 0.4706, 0.1795, 0.5416], ["O", 0.2825, 0.9887, 0.5561], ["Y", 0.8137, 0.8939, 0.8013], ["Y", 0.3866, 0.4641, 0.5956], ["Y", 0.7968, 0.6251, 0.8537], ["O", 0.4054, 0.2746, 0.624], ["O", 0.4013, 0.3933, 0.7479], ["O", 0.4743, 0.6279, 0.6287], ["Sr", 0.2544, 0.2449, 0.6877], ["O", 0.2371, 0.6107, 0.5929], ["Y", 0.0491, 0.8417, 0.7339], ["O", 0.0704, 0.1565, 0.55], ["O", 0.6084, 0.9636, 0.7413], ["O", 0.197, 0.7772, 0.4837], ["Y", 0.2314, 0.7739, 0.9372], ["O", 0.6955, 0.5209, 0.7152], ["Y", 0.4939, 0.7723, 0.8753], ["O", 0.2716, 0.9668, 0.9571], ["Sr", 0.8742, 0.7787, 0.6071], ["O", 0.4866, 0.7862, 0.5465], ["O", 0.2242, 0.8463, 0.7723], ["O", 0.8507, 0.8365, 0.7288], ["O", 0.3821, 0.3818, 0.9826], ["O", 0.938, 0.2479, 0.8129], ["O", 0.1216, 0.1281, 0.9861], ["O", 0.2338, 0.475, 0.675], ["O", 0.0435, 0.8098, 0.5582], ["O", 0.2055, 0.5307, 0.8155], ["O", 0.7795, 0.2246, 0.7417], ["O", 0.7153, 0.3025, 0.8808], ["Y", 0.9128, 0.3457, 0.9064], ["Y", 0.0368, 0.5088, 0.6683], ["Sr", 0.0651, 0.1109, 0.8556], ["O", 0.9698, 0.3145, 0.9674], ["Y", 0.2167, 0.0497, 0.775], ["O", 0.1026, 0.0288, 0.7128], ["Y", 0.1227, 0.6331, 0.5388], ["O", 0.3772, 0.0615, 0.7402], ["Sr", 0.7643, 0.0961, 0.5103], ["O", 0.5371, 0.4535, 0.5502], ["O", 0.8627, 0.5616, 0.6413], ["O", 0.813, 0.4754, 0.8018], ["O", 0.9792, 0.0391, 0.4764], ["O", 0.2705, 0.3683, 0.544], ["O", 0.7938, 0.2364, 0.573], ["O", 0.6768, 0.8051, 0.6512], ["Y", 0.5987, 0.2058, 0.6031], ["Y", 0.0193, 0.4296, 0.8111], ["O", 0.0993, 0.7246, 0.6767], ["O", 0.7233, 0.9931, 0.9545], ["Y", 0.8451, 0.6209, 0.7511], ["O", 0.8822, 0.8761, 0.9919], ["O", 0.3949, 0.382, 0.8845], ["O", 0.7281, 0.6322, 0.573], ["O", 0.7071, 0.7246, 0.473], ["Sr", 0.5467, 0.5762, 0.7755], ["O", 0.8593, 0.8787, 0.4368], ["Y", 0.2515, 0.5131, 0.7449], ["O", 0.6754, 0.1552, 0.6649], ["Y", 0.4846, 0.3338, 0.5007], ["O", 0.3802, 0.8922, 0.4489], ["O", 0.069, 0.5111, 0.4736], ["O", 0.6163, 0.6172, 0.9812], ["Y", 0.7393, 0.2711, 0.8097], ["O", 0.1062, 0.8715, 0.8842], ["O", 0.591, 0.0021, 0.5814], ["Sr", 0.5386, 0.2005, 0.7271], ["O", 0.522, 0.9846, 0.8824], ["O", 0.7176, 0.0585, 0.8288], ["O", 0.5221, 0.525, 0.4683], ["O", 0.8184, 0.8218, 0.8697], ["O", 0.6802, 0.272, 0.474], ["Y", 0.6588, 0.5959, 0.652], ["O", 0.0217, 0.5053, 0.7371], ["Y", 0.2798, 0.1826, 0.5766], ["Y", 0.9753, 0.1688, 0.7485], ["O", 0.6003, 0.5947, 0.8721], ["O", 0.0005, 0.471, 0.5578], ["O", 0.3069, 0.0925, 0.8351], ["O", 0.7225, 0.7097, 0.7951], ["Y", 0.2269, 0.4834, 0.8885], ["O", 0.9114, 0.9876, 0.6374], ["O", 0.1603, 0.1504, 0.6299], ["O", 0.4722, 0.8226, 0.8084], ["Y", 0.5167, 0.0275, 0.8138], ["O", 0.2123, 0.2224, 0.4692], ["O", 0.4472, 0.7641, 0.9501], ["O", 0.1537, 0.2561, 0.764], ["O", 0.039, 0.7485, 0.9579], ["O", 0.664, 0.3995, 0.6299], ["O", 0.1129, 0.3237, 0.8744], ["Y", 0.5135, 0.8376, 0.6129], ["O", 0.5697, 0.0248, 0.4686], ["O", 0.3688, 0.862, 0.6621], ["O", 0.3778, 0.3716, 0.4369], ["O", 0.5445, 0.2275, 0.8017], ["O", 0.9955, 0.9997, 0.7886], ["O", 0.9649, 0.5206, 0.8729], ["Sr", 0.3422, 0.3057, 0.8143], ["Y", 0.9287, 0.8995, 0.918], ["Y", 0.8097, 0.4516, 0.5805], ["O", 0.3002, 0.6944, 0.8791], ["Y", 0.158, 0.751, 0.8292], ["O", 0.9572, 0.3096, 0.6653], ["Y", 0.4639, 0.9757, 0.5262], ["Sr", 0.1543, 0.9376, 0.6405], ["Y", 0.6948, 0.098, 0.8985], ["Y", 0.5956, 0.641, 0.5218], ["Sr", 0.3631, 0.1243, 0.9102]]}, "structure_after_r2scan": {"lattice_angstrom": [[10.88, 0.0, 0.0], [0.0, 10.88, 0.0], [0.0, 0.0, 31.811]], "sites_fractional": [["Si", 0.9602, 0.9858, 0.4272], ["Si", 0.2724, 0.2619, 0.4236], ["Si", 0.9924, 0.4728, 0.4316], ["Si", 0.2642, 0.7875, 0.435], ["Si", 0.4934, 0.973, 0.4266], ["Si", 0.7544, 0.2969, 0.4298], ["Si", 0.4745, 0.4874, 0.423], ["Si", 0.7643, 0.7623, 0.4308], ["Si", 0.1226, 0.3685, 0.3844], ["Si", 0.3849, 0.1197, 0.3849], ["Si", 0.1217, 0.8851, 0.3886], ["Si", 0.36, 0.6359, 0.3886], ["Si", 0.6243, 0.3909, 0.3815], ["Si", 0.8564, 0.134, 0.3876], ["Si", 0.625, 0.8611, 0.384], ["Si", 0.8841, 0.6242, 0.3902], ["Si", 0.9947, 0.245, 0.3426], ["Si", 0.2502, 0.0015, 0.3428], ["Si", 0.0037, 0.7504, 0.3444], ["Si", 0.2461, 0.5016, 0.3431], ["Si", 0.5044, 0.2506, 0.3418], ["Si", 0.7446, 0.9991, 0.3428], ["Si", 0.4943, 0.7444, 0.3421], ["Si", 0.7583, 0.5096, 0.3419], ["Si", 0.125, 0.125, 0.2993], ["Si", 0.375, 0.375, 0.2993], ["Si", 0.125, 0.625, 0.2993], ["Si", 0.375, 0.875, 0.2993], ["Si", 0.625, 0.125, 0.2993], ["Si", 0.875, 0.375, 0.2993], ["Si", 0.625, 0.625, 0.2993], ["Si", 0.875, 0.875, 0.2993], ["Si", 0.0, 0.0, 0.2565], ["Si", 0.25, 0.25, 0.2565], ["Si", 0.0, 0.5, 0.2565], ["Si", 0.25, 0.75, 0.2565], ["Si", 0.5, 0.0, 0.2565], ["Si", 0.75, 0.25, 0.2565], ["Si", 0.5, 0.5, 0.2565], ["Si", 0.75, 0.75, 0.2565], ["Si", 0.125, 0.375, 0.2138], ["Si", 0.375, 0.125, 0.2138], ["Si", 0.125, 0.875, 0.2138], ["Si", 0.375, 0.625, 0.2138], ["Si", 0.625, 0.375, 0.2138], ["Si", 0.875, 0.125, 0.2138], ["Si", 0.625, 0.875, 0.2138], ["Si", 0.875, 0.625, 0.2138], ["Si", 0.0, 0.25, 0.171], ["Si", 0.25, 0.0, 0.171], ["Si", 0.0, 0.75, 0.171], ["Si", 0.25, 0.5, 0.171], ["Si", 0.5, 0.25, 0.171], ["Si", 0.75, 0.0, 0.171], ["Si", 0.5, 0.75, 0.171], ["Si", 0.75, 0.5, 0.171], ["Si", 0.125, 0.125, 0.1283], ["Si", 0.375, 0.375, 0.1283], ["Si", 0.125, 0.625, 0.1283], ["Si", 0.375, 0.875, 0.1283], ["Si", 0.625, 0.125, 0.1283], ["Si", 0.875, 0.375, 0.1283], ["Si", 0.625, 0.625, 0.1283], ["Si", 0.875, 0.875, 0.1283], ["Si", 0.9966, 0.0027, 0.0874], ["Si", 0.2542, 0.2483, 0.0849], ["Si", 0.0013, 0.4977, 0.0841], ["Si", 0.2524, 0.7484, 0.0851], ["Si", 0.5016, 0.9972, 0.0831], ["Si", 0.7504, 0.2491, 0.0838], ["Si", 0.5013, 0.5005, 0.0846], ["Si", 0.7491, 0.7461, 0.0847], ["Si", 0.1303, 0.3737, 0.0419], ["Si", 0.3771, 0.1232, 0.0393], ["Si", 0.1242, 0.8794, 0.0466], ["Si", 0.3776, 0.6267, 0.0405], ["Si", 0.6275, 0.3774, 0.0404], ["Si", 0.8726, 0.1176, 0.0416], ["Si", 0.6231, 0.8654, 0.0399], ["Si", 0.8721, 0.6188, 0.0404], ["Si", 0.0239, 0.2234, 0.0037], ["Si", 0.2237, 0.0151, 0.0002], ["Si", 0.9839, 0.7715, 0.0059], ["Si", 0.2731, 0.4821, 0.9986], ["Si", 0.483, 0.2741, 0.9979], ["Si", 0.767, 0.9702, 0.9987], ["Si", 0.518, 0.7257, 0.9931], ["Si", 0.7292, 0.518, 0.9939], ["O", 0.8792, 0.3749, 0.4459], ["Y", 0.3126, 0.6513, 0.6619], ["O", 0.3826, 0.6354, 0.7266], ["Y", 0.1263, 0.941, 0.5149], ["O", 0.7673, 0.4633, 0.9475], ["O", 0.0108, 0.699, 0.7811], ["Y", 0.1038, 0.3145, 0.5134], ["Y", 0.5951, 0.3937, 0.9079], ["O", 0.9231, 0.0129, 0.9034], ["Y", 0.9714, 0.1353, 0.6064], ["Y", 0.4337, 0.8437, 0.7344], ["O", 0.5372, 0.2364, 0.952], ["Y", 0.7564, 0.9506, 0.6844], ["Y", 0.7983, 0.3137, 0.6827], ["O", 0.2348, 0.5434, 0.9533], ["O", 0.4762, 0.1586, 0.5407], ["O", 0.2889, 0.9647, 0.5543], ["Y", 0.8495, 0.8622, 0.7984], ["Y", 0.3855, 0.4399, 0.5998], ["Y", 0.8002, 0.5944, 0.8421], ["O", 0.4158, 0.245, 0.6244], ["O", 0.417, 0.3659, 0.7471], ["O", 0.4842, 0.6073, 0.6284], ["Sr", 0.2569, 0.1908, 0.6898], ["O", 0.2319, 0.5919, 0.5956], ["Y", 0.0768, 0.8299, 0.7285], ["O", 0.0863, 0.1377, 0.5472], ["O", 0.6129, 0.9459, 0.7353], ["O", 0.2015, 0.761, 0.4811], ["Y", 0.2453, 0.7529, 0.935], ["O", 0.7089, 0.4851, 0.7121], ["Y", 0.5164, 0.7442, 0.8702], ["O", 0.2641, 0.9522, 0.9557], ["Sr", 0.8781, 0.7561, 0.6038], ["O", 0.5043, 0.7655, 0.5477], ["O", 0.2463, 0.8274, 0.7702], ["O", 0.8857, 0.8848, 0.73], ["O", 0.3776, 0.3786, 0.9855], ["O", 0.9523, 0.2141, 0.8221], ["O", 0.1248, 0.1214, 0.9863], ["O", 0.2594, 0.4467, 0.6694], ["O", 0.0568, 0.7984, 0.5562], ["O", 0.2192, 0.5064, 0.8126], ["O", 0.8111, 0.2031, 0.7404], ["O", 0.7421, 0.2757, 0.8807], ["Y", 0.9206, 0.3647, 0.907], ["Y", 0.0646, 0.4933, 0.6519], ["Sr", 0.0942, 0.0939, 0.8712], ["O", 0.9684, 0.2855, 0.9628], ["Y", 0.2354, 0.0235, 0.7847], ["O", 0.127, 0.0244, 0.7194], ["Y", 0.133, 0.6189, 0.5367], ["O", 0.3931, 0.0468, 0.7468], ["Sr", 0.7687, 0.0883, 0.5017], ["O", 0.5303, 0.4328, 0.552], ["O", 0.8794, 0.5627, 0.6468], ["O", 0.8469, 0.442, 0.7951], ["O", 0.9924, 0.0392, 0.4739], ["O", 0.2783, 0.3477, 0.5456], ["O", 0.8028, 0.2124, 0.5667], ["O", 0.6906, 0.7818, 0.6507], ["Y", 0.6091, 0.1883, 0.601], ["Y", 0.0453, 0.3898, 0.8134], ["O", 0.1166, 0.7104, 0.6729], ["O", 0.6999, 0.0131, 0.9566], ["Y", 0.8775, 0.5743, 0.7418], ["O", 0.8768, 0.8663, 0.9846], ["O", 0.4161, 0.3668, 0.8818], ["O", 0.7417, 0.5945, 0.5748], ["O", 0.7135, 0.7131, 0.4748], ["Sr", 0.5569, 0.555, 0.768], ["O", 0.8579, 0.8796, 0.4408], ["Y", 0.2571, 0.4709, 0.7402], ["O", 0.6964, 0.1402, 0.6628], ["Y", 0.4724, 0.3201, 0.5017], ["O", 0.378, 0.8871, 0.4479], ["O", 0.0705, 0.498, 0.4748], ["O", 0.6207, 0.6188, 0.9807], ["Y", 0.7604, 0.2498, 0.8075], ["O", 0.1217, 0.815, 0.8817], ["O", 0.5936, 0.9843, 0.5839], ["Sr", 0.5522, 0.186, 0.7245], ["O", 0.565, 0.9489, 0.8757], ["O", 0.7517, 0.0324, 0.8197], ["O", 0.5211, 0.5134, 0.4703], ["O", 0.8124, 0.7832, 0.8637], ["O", 0.6746, 0.2659, 0.4718], ["Y", 0.6732, 0.5691, 0.649], ["O", 0.0418, 0.4629, 0.7221], ["Y", 0.2894, 0.1588, 0.5764], ["Y", 0.9887, 0.1234, 0.7592], ["O", 0.6133, 0.561, 0.8644], ["O", 0.0204, 0.4587, 0.5592], ["O", 0.3242, 0.07, 0.8441], ["O", 0.7521, 0.6802, 0.7821], ["Y", 0.2545, 0.4688, 0.8873], ["O", 0.9215, 0.9604, 0.6331], ["O", 0.1665, 0.1134, 0.6283], ["O", 0.4944, 0.7957, 0.8038], ["Y", 0.5527, 0.9991, 0.8076], ["O", 0.2329, 0.2171, 0.4701], ["O", 0.4578, 0.767, 0.9481], ["O", 0.1618, 0.2406, 0.7716], ["O", 0.0553, 0.7306, 0.9632], ["O", 0.6842, 0.3746, 0.6288], ["O", 0.1187, 0.3234, 0.8768], ["Y", 0.5264, 0.8165, 0.614], ["O", 0.5699, 0.0134, 0.4684], ["O", 0.3775, 0.8443, 0.6614], ["O", 0.3802, 0.3684, 0.4349], ["O", 0.5689, 0.2018, 0.8005], ["O", 0.0359, 0.9682, 0.8007], ["O", 0.9719, 0.5235, 0.8691], ["Sr", 0.3686, 0.2762, 0.8151], ["Y", 0.9448, 0.8239, 0.9116], ["Y", 0.8352, 0.4154, 0.5828], ["O", 0.3244, 0.6699, 0.8763], ["Y", 0.1767, 0.7158, 0.8235], ["O", 0.9537, 0.3144, 0.639], ["Y", 0.4748, 0.9547, 0.5267], ["Sr", 0.1649, 0.8938, 0.6245], ["Y", 0.7402, 0.0581, 0.8915], ["Y", 0.608, 0.6144, 0.5238], ["Sr", 0.4227, 0.0657, 0.9168]]}, "definitions": "The barrier for holes is the channel's valence edge less the insulator's, and that for electrons is the insulator's conduction edge less the channel's. By our own rule, the glass's valence edge passes over one filled level for every 20 anions, which in oxides usually puts it 0.2 to 0.7 eV under the highest, and with nitrogen can put it further. Its conduction edge passes over up to as many empty levels that are spread over fewer than ten atoms.", "run_times": ["r²SCAN and HSE06 on the channel's crystal in our DFT code (8 atoms): 26 s on 16 vCPUs (Intel Xeon).", "melt, quench and vibrations of the glass with PET-MAD, 6 runs (96 atoms): 1,679 to 1,989 s each on 4 vCPUs (AMD EPYC).", "r²SCAN relaxation of the glass in our DFT code, 6 runs (96 atoms): 78 to 909 s each on 16 vCPUs (AMD EPYC, Intel Xeon).", "levels of the glass in our DFT code, once with HSE06 and twice with dielectric-dependent PBE0, 6 runs (96 atoms): 176 to 402 s each on 16 vCPUs (AMD EPYC).", "melt and quench of the insulator on the channel with PET-MAD, 10 runs (212 atoms): 587 to 1,055 s each on 16 vCPUs (AMD EPYC, Intel Xeon).", "r²SCAN relaxation of the stack in our DFT code, 10 runs (212 atoms): 117 to 245 s each on 16 vCPUs (AMD EPYC, Intel Xeon)."]}